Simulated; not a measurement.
{"formula": "Nb2ZnC", "space_group": "P6_3/mmc", "property": "orbital make-up of the electronic states", "method": {"name": "r²SCAN, with Löwdin's projections of the states", "program": "our DFT code", "known_error": "In our tests on 61 crystals, our DFT code and VASP agreed within 0.05 eV on a centre and 1 point on a share nine times in ten, but another choice of orbitals often changes a share by 10 to 60% of itself, and typically moves a centre by 0.1 eV, or by 0.3 for an early metal's d and 0.7 for a metal's p."}, "notes": ["Our DFT code projects the states on free atoms' orbitals, made orthogonal by Löwdin's method, and our own script averages over energy, so counts and shares are approximate.", "A shell's centre is the mean energy of the middle 80% of its filled states, over all its element's atoms, and its marks are the means around their 10% and 90% points. Its count includes its share of the bonds, so a formally empty shell has one too.", "In our tests against measurement (in arXiv:1505.05245 and arXiv:2007.11150), r²SCAN put the d states of Zn and Cd 1.6 to 3.2 eV too high.", "Energies are from the Fermi level, and states are counted down to −17 eV. A shell may have gaps between its marks, so its centre is a mean and needn't be a level. Weight in a distant band can pull a mark far out, and the centre too.", "Densities of states are of both spins, and are converged to about 5%, except beside narrow peaks and in dips. Those at the Fermi level are averaged over about 0.1 eV, so beside a steep edge they take in its tail.", "The rest of the states lies in shells that aren't named, such as most elements' outer s, or in no orbital, as between the atoms. Most metals' empty p shells aren't projected on, so their neighbours' counts and shares take in part of that weight."], "values": {"filled_shells": {"Nb 4d": {"electrons_per_atom": 4.2, "centre_eV": -2.83, "lower_mark_eV": -7.3, "upper_mark_eV": -0.5}, "Zn 3d": {"electrons_per_atom": 9.9, "centre_eV": -6.83, "lower_mark_eV": -7.0, "upper_mark_eV": -6.6}, "C 2p": {"electrons_per_atom": 3.2, "centre_eV": -4.53, "lower_mark_eV": -5.8, "upper_mark_eV": -2.9}}, "states_at_the_fermi_level_per_eV_per_atom": 0.3, "mean_states_per_eV_per_atom_in_ranges_from_the_fermi_level": {"−1.5 to 0 eV": 0.67, "−0.3 to 0 eV": 0.38, "0 to 0.3 eV": 0.3, "0 to 1.5 eV": 0.43}, "shares_at_the_fermi_level_percent": {"Nb 4d": 86, "C 2p": 3, "Zn 3d": 1, "the rest": 11}, "states_at_the_fermi_level_per_eV_per_atom_of_its_element": {"Nb 4d": 0.52, "Zn 3d": 0.009, "C 2p": 0.031}}, "structure": {"cell": {"a": 3.138, "c": 13.624}, "sites": [["Nb", "4f", "1/3", "2/3", 0.5885], ["Zn", "2c", "1/3", "2/3", 0.25], ["C", "2a", 0, 0, 0]], "relaxed_in": "r²SCAN", "starting_structure": "a calculated one from the Open Quantum Materials Database"}, "ground_state": {"method": "r²SCAN", "program": "our DFT code", "energy_above_hull_meV_per_atom": 81, "magnetic_order": "none"}, "notes_on_the_results": {"notes": ["Within 1.5 eV of the Fermi level the density of states, per eV and atom and averaged over about 0.1 eV, is highest (1.03) at −1.25 eV. It stays above half of that from −1.53 to −0.38 eV, which reaches beyond those 1.5 eV. Within 1.5 eV of the Fermi level it is lowest (0.29) at +0.05 eV."]}, "run_times": {"this_property": ["Our DFT code, r²SCAN single point with density of states (8 atoms, 507 k-points, 2,880-point k-mesh for the density of states): 26 s on 4 vCPUs (AMD EPYC)."]}}